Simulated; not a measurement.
{"material": "amorphous Sc₀.₇Al₀.₃O₁.₂₉N₀.₁₄ on GaN", "family": "amorphous insulators on GaN and silicon carbide", "design": {"channel": "GaN", "host": "Sc", "guest": "Al", "share": 0.3, "nitrogen": 0.1}, "what": "one periodic stack of amorphous Sc₀.₇Al₀.₃O₁.₂₉N₀.₁₄ and GaN(0001), with two interfaces", "formula": "Al15Ga120Sc35H18N128O72", "method": "Quenched from the melt with the learned potential PET-MAD, and partly relaxed in r²SCAN with the channel's inner planes held. The barriers use this stack's line-up, HSE06 edges for the channel, and dielectric-dependent PBE0 edges for the vibrating glass. The channel is two mirrored halves, whose backs are capped with hydrogen and face each other across a gap.", "check_against_measurements": {"summary": "Barriers for holes were compared with 18 photoemission values from three groups, mostly of simple oxides on GaN. A change of insulator within one group's values was 0.63 eV off, against 1.03 eV for predicting no change, but among the metal oxides alone it was hardly better than predicting no change. Barriers for electrons failed the same check (1.6 eV off, no better than no change), and oxynitrides, the interface's own dipole and the other properties are unchecked.", "properties": {"barrier for holes": {"bar": "missed, with an error in a change of 0.63 eV, where 0.5 was allowed and predicting no change gives 1.03", "least_change_taken_as_resolved": "0.65 eV"}}, "failed": {"barrier for electrons": "an error in a change of 1.63 eV, against a bar of 0.50 and 1.60 for predicting no change"}}, "known_limit": "Against 12 measured cases on GaN and SiC, ten of this method's conduction edges were within about 0.8 eV, as often high as low. MgO's was about 3 eV too low, and that of an oxide of Al and Ti 1.5 eV too high. So a change in the barrier for electrons between insulators was no better than predicting none.", "caveats": ["By our own rule, a cell is partly crystallised if its cations' strongest Bragg peak is over half a perfect crystal's. Glassy ones have 0.15 to 0.4 of it, and some lie between.", "The hybrid's gaps of these glasses can miss those of real films by about 2 eV either way. Silica's is 9.9 eV against a measured 8.9 (Afanas'ev and Stesmans, 2000), and MgO's barriers on GaN are 2.3 eV for holes and 0.1 for electrons, against a measured 1.2 and 2.8 (Supardan and colleagues, 2019)."], "quench_ps": 13.8, "partly_crystallised": false, "strongest_bragg_peak_of_the_cations": 0.225, "barriers_ev": {"electrons": 1.917, "holes": 0.205}, "r2scan_gap_at_one_k_point_ev": 1.51, "largest_force_left_ev_angstrom": 0.121, "structure_from_learned_potential": {"lattice_angstrom": [[9.567, 5.524, 0.0], [-9.567, 5.524, 0.0], [0.0, 0.0, 46.57]], "sites_fractional": [["Ga", 0.0015, 0.4989, 0.6022], ["Ga", 0.1704, 0.8299, 0.6017], ["Ga", 0.0024, 0.9957, 0.6028], ["Ga", 0.1699, 0.3335, 0.5943], ["Ga", 0.3362, 0.6669, 0.602], ["Ga", 0.3377, 0.1633, 0.6031], ["Ga", 0.5056, 0.4993, 0.6037], ["Ga", 0.6698, 0.8305, 0.6019], ["Ga", 0.5037, 0.9999, 0.6025], ["Ga", 0.671, 0.3323, 0.6028], ["Ga", 0.8347, 0.6633, 0.6018], ["Ga", 0.837, 0.1642, 0.6033], ["N", 0.1689, 0.6632, 0.588], ["N", 0.3358, 0.9972, 0.5883], ["N", 0.1694, 0.1646, 0.5893], ["N", 0.3384, 0.5001, 0.5887], ["N", 0.5029, 0.832, 0.5888], ["N", 0.5022, 0.3315, 0.5894], ["N", 0.6684, 0.6645, 0.588], ["N", 0.8377, 0.9989, 0.589], ["N", 0.673, 0.1674, 0.5887], ["N", 0.836, 0.4979, 0.5884], ["N", 0.0032, 0.8312, 0.5888], ["N", 0.0013, 0.3315, 0.5884], ["Ga", 0.1669, 0.6664, 0.5464], ["Ga", 0.3339, 0.9994, 0.5466], ["Ga", 0.1671, 0.1641, 0.546], ["Ga", 0.3365, 0.5024, 0.5459], ["Ga", 0.5007, 0.8338, 0.5468], ["Ga", 0.5006, 0.3333, 0.5472], ["Ga", 0.667, 0.6665, 0.5465], ["Ga", 0.8337, 0.9999, 0.5469], ["Ga", 0.6673, 0.1669, 0.5469], ["Ga", 0.8332, 0.4996, 0.5466], ["Ga", 0.0002, 0.8326, 0.5467], ["Ga", 0.9979, 0.333, 0.5458], ["N", 0.0, 0.5, 0.533], ["N", 0.1667, 0.8333, 0.533], ["N", 0.0, 0.0, 0.533], ["N", 0.1667, 0.3333, 0.533], ["N", 0.3333, 0.6667, 0.533], ["N", 0.3333, 0.1667, 0.533], ["N", 0.5, 0.5, 0.533], ["N", 0.6667, 0.8333, 0.533], ["N", 0.5, 0.0, 0.533], ["N", 0.6667, 0.3333, 0.533], ["N", 0.8333, 0.6667, 0.533], ["N", 0.8333, 0.1667, 0.533], ["Ga", 0.0, 0.5, 0.4909], ["Ga", 0.1667, 0.8333, 0.4909], ["Ga", 0.0, 0.0, 0.4909], ["Ga", 0.1667, 0.3333, 0.4909], ["Ga", 0.3333, 0.6667, 0.4909], ["Ga", 0.3333, 0.1667, 0.4909], ["Ga", 0.5, 0.5, 0.4909], ["Ga", 0.6667, 0.8333, 0.4909], ["Ga", 0.5, 0.0, 0.4909], ["Ga", 0.6667, 0.3333, 0.4909], ["Ga", 0.8333, 0.6667, 0.4909], ["Ga", 0.8333, 0.1667, 0.4909], ["N", 0.1667, 0.6667, 0.4772], ["N", 0.3333, 1.0, 0.4772], ["N", 0.1667, 0.1667, 0.4772], ["N", 0.3333, 0.5, 0.4772], ["N", 0.5, 0.8333, 0.4772], ["N", 0.5, 0.3333, 0.4772], ["N", 0.6667, 0.6667, 0.4772], ["N", 0.8333, 1.0, 0.4772], ["N", 0.6667, 0.1667, 0.4772], ["N", 0.8333, 0.5, 0.4772], ["N", 0.0, 0.8333, 0.4772], ["N", 1.0, 0.3333, 0.4772], ["Ga", 0.1667, 0.6667, 0.4352], ["Ga", 0.3333, 1.0, 0.4352], ["Ga", 0.1667, 0.1667, 0.4352], ["Ga", 0.3333, 0.5, 0.4352], ["Ga", 0.5, 0.8333, 0.4352], ["Ga", 0.5, 0.3333, 0.4352], ["Ga", 0.6667, 0.6667, 0.4352], ["Ga", 0.8333, 1.0, 0.4352], ["Ga", 0.6667, 0.1667, 0.4352], ["Ga", 0.8333, 0.5, 0.4352], ["Ga", 0.0, 0.8333, 0.4352], ["Ga", 1.0, 0.3333, 0.4352], ["N", 0.0, 0.5, 0.4214], ["N", 0.1667, 0.8333, 0.4214], ["N", 0.0, 0.0, 0.4214], ["N", 0.1667, 0.3333, 0.4214], ["N", 0.3333, 0.6667, 0.4214], ["N", 0.3333, 0.1667, 0.4214], ["N", 0.5, 0.5, 0.4214], ["N", 0.6667, 0.8333, 0.4214], ["N", 0.5, 0.0, 0.4214], ["N", 0.6667, 0.3333, 0.4214], ["N", 0.8333, 0.6667, 0.4214], ["N", 0.8333, 0.1667, 0.4214], ["Ga", 0.0, 0.5, 0.3794], ["Ga", 0.1667, 0.8333, 0.3794], ["Ga", 0.0, 0.0, 0.3794], ["Ga", 0.1667, 0.3333, 0.3794], ["Ga", 0.3333, 0.6667, 0.3794], ["Ga", 0.3333, 0.1667, 0.3794], ["Ga", 0.5, 0.5, 0.3794], ["Ga", 0.6667, 0.8333, 0.3794], ["Ga", 0.5, 0.0, 0.3794], ["Ga", 0.6667, 0.3333, 0.3794], ["Ga", 0.8333, 0.6667, 0.3794], ["Ga", 0.8333, 0.1667, 0.3794], ["N", 0.1667, 0.6667, 0.3657], ["N", 0.3333, 1.0, 0.3657], ["N", 0.1667, 0.1667, 0.3657], ["N", 0.3333, 0.5, 0.3657], ["N", 0.5, 0.8333, 0.3657], ["N", 0.5, 0.3333, 0.3657], ["N", 0.6667, 0.6667, 0.3657], ["N", 0.8333, 1.0, 0.3657], ["N", 0.6667, 0.1667, 0.3657], ["N", 0.8333, 0.5, 0.3657], ["N", 0.0, 0.8333, 0.3657], ["N", 1.0, 0.3333, 0.3657], ["H", 0.3333, 1.0, 0.3438], ["H", 0.1667, 0.1667, 0.3438], ["H", 0.3333, 0.5, 0.3438], ["H", 0.5, 0.8333, 0.3438], ["H", 0.6667, 0.6667, 0.3438], ["H", 0.6667, 0.1667, 0.3438], ["H", 0.8333, 0.5, 0.3438], ["H", 0.0, 0.8333, 0.3438], ["H", 1.0, 0.3333, 0.3438], ["Ga", 0.0018, 0.5018, 0.0007], ["Ga", 0.1667, 0.8341, 0.0006], ["Ga", 0.9979, 0.0, 0.0002], ["Ga", 0.1667, 0.3359, 0.0018], ["Ga", 0.3351, 0.6688, 0.001], ["Ga", 0.3329, 0.1669, 0.9996], ["Ga", 0.5021, 0.5041, 0.0013], ["Ga", 0.6679, 0.8346, 0.9983], ["Ga", 0.4975, 0.9993, 0.9956], ["Ga", 0.6599, 0.3293, 0.9989], ["Ga", 0.8306, 0.6651, 0.0006], ["Ga", 0.8306, 0.1668, 0.0011], ["N", 0.1662, 0.6684, 0.0143], ["N", 0.3336, 0.0008, 0.0128], ["N", 0.167, 0.1678, 0.0138], ["N", 0.3339, 0.5019, 0.0142], ["N", 0.5019, 0.8374, 0.0126], ["N", 0.4977, 0.3337, 0.0136], ["N", 0.6678, 0.6682, 0.0146], ["N", 0.8328, 0.0011, 0.0138], ["N", 0.6607, 0.1628, 0.0129], ["N", 0.8303, 0.4965, 0.013], ["N", 0.9991, 0.8328, 0.0132], ["N", 0.9994, 0.3349, 0.0144], ["Ga", 0.1667, 0.6669, 0.0561], ["Ga", 0.3345, 0.0003, 0.0552], ["Ga", 0.167, 0.1666, 0.0558], ["Ga", 0.3337, 0.5005, 0.0562], ["Ga", 0.5012, 0.8351, 0.0549], ["Ga", 0.4999, 0.3333, 0.0556], ["Ga", 0.667, 0.6674, 0.056], ["Ga", 0.8329, 0.9996, 0.0556], ["Ga", 0.6649, 0.1654, 0.0551], ["Ga", 0.8326, 0.4991, 0.0554], ["Ga", 0.0, 0.8333, 0.0557], ["Ga", 0.9998, 0.3335, 0.0562], ["N", 0.0, 0.5, 0.0695], ["N", 0.1667, 0.8333, 0.0695], ["N", 0.0, 0.0, 0.0695], ["N", 0.1667, 0.3333, 0.0695], ["N", 0.3333, 0.6667, 0.0695], ["N", 0.3333, 0.1667, 0.0695], ["N", 0.5, 0.5, 0.0695], ["N", 0.6667, 0.8333, 0.0695], ["N", 0.5, 0.0, 0.0695], ["N", 0.6667, 0.3333, 0.0695], ["N", 0.8333, 0.6667, 0.0695], ["N", 0.8333, 0.1667, 0.0695], ["Ga", 0.0, 0.5, 0.1115], ["Ga", 0.1667, 0.8333, 0.1115], ["Ga", 0.0, 0.0, 0.1115], ["Ga", 0.1667, 0.3333, 0.1115], ["Ga", 0.3333, 0.6667, 0.1115], ["Ga", 0.3333, 0.1667, 0.1115], ["Ga", 0.5, 0.5, 0.1115], ["Ga", 0.6667, 0.8333, 0.1115], ["Ga", 0.5, 0.0, 0.1115], ["Ga", 0.6667, 0.3333, 0.1115], ["Ga", 0.8333, 0.6667, 0.1115], ["Ga", 0.8333, 0.1667, 0.1115], ["N", 0.1667, 0.6667, 0.1253], ["N", 0.3333, 1.0, 0.1253], ["N", 0.1667, 0.1667, 0.1253], ["N", 0.3333, 0.5, 0.1253], ["N", 0.5, 0.8333, 0.1253], ["N", 0.5, 0.3333, 0.1253], ["N", 0.6667, 0.6667, 0.1253], ["N", 0.8333, 1.0, 0.1253], ["N", 0.6667, 0.1667, 0.1253], ["N", 0.8333, 0.5, 0.1253], ["N", 0.0, 0.8333, 0.1253], ["N", 1.0, 0.3333, 0.1253], ["Ga", 0.1667, 0.6667, 0.1673], ["Ga", 0.3333, 1.0, 0.1673], ["Ga", 0.1667, 0.1667, 0.1673], ["Ga", 0.3333, 0.5, 0.1673], ["Ga", 0.5, 0.8333, 0.1673], ["Ga", 0.5, 0.3333, 0.1673], ["Ga", 0.6667, 0.6667, 0.1673], ["Ga", 0.8333, 1.0, 0.1673], ["Ga", 0.6667, 0.1667, 0.1673], ["Ga", 0.8333, 0.5, 0.1673], ["Ga", 0.0, 0.8333, 0.1673], ["Ga", 1.0, 0.3333, 0.1673], ["N", 0.0, 0.5, 0.1811], ["N", 0.1667, 0.8333, 0.1811], ["N", 0.0, 0.0, 0.1811], ["N", 0.1667, 0.3333, 0.1811], ["N", 0.3333, 0.6667, 0.1811], ["N", 0.3333, 0.1667, 0.1811], ["N", 0.5, 0.5, 0.1811], ["N", 0.6667, 0.8333, 0.1811], ["N", 0.5, 0.0, 0.1811], ["N", 0.6667, 0.3333, 0.1811], ["N", 0.8333, 0.6667, 0.1811], ["N", 0.8333, 0.1667, 0.1811], ["Ga", 0.0, 0.5, 0.2231], ["Ga", 0.1667, 0.8333, 0.2231], ["Ga", 0.0, 0.0, 0.2231], ["Ga", 0.1667, 0.3333, 0.2231], ["Ga", 0.3333, 0.6667, 0.2231], ["Ga", 0.3333, 0.1667, 0.2231], ["Ga", 0.5, 0.5, 0.2231], ["Ga", 0.6667, 0.8333, 0.2231], ["Ga", 0.5, 0.0, 0.2231], ["Ga", 0.6667, 0.3333, 0.2231], ["Ga", 0.8333, 0.6667, 0.2231], ["Ga", 0.8333, 0.1667, 0.2231], ["N", 0.1667, 0.6667, 0.2368], ["N", 0.3333, 1.0, 0.2368], ["N", 0.1667, 0.1667, 0.2368], ["N", 0.3333, 0.5, 0.2368], ["N", 0.5, 0.8333, 0.2368], ["N", 0.5, 0.3333, 0.2368], ["N", 0.6667, 0.6667, 0.2368], ["N", 0.8333, 1.0, 0.2368], ["N", 0.6667, 0.1667, 0.2368], ["N", 0.8333, 0.5, 0.2368], ["N", 0.0, 0.8333, 0.2368], ["N", 1.0, 0.3333, 0.2368], ["H", 0.3333, 1.0, 0.2587], ["H", 0.1667, 0.1667, 0.2587], ["H", 0.3333, 0.5, 0.2587], ["H", 0.5, 0.8333, 0.2587], ["H", 0.6667, 0.6667, 0.2587], ["H", 0.6667, 0.1667, 0.2587], ["H", 0.8333, 0.5, 0.2587], ["H", 0.0, 0.8333, 0.2587], ["H", 1.0, 0.3333, 0.2587], ["O", 0.6457, 0.3028, 0.9594], ["O", 0.9938, 0.2758, 0.805], ["O", 0.4619, 0.9814, 0.9553], ["Sc", 0.815, 0.6768, 0.7616], ["Sc", 0.3544, 0.3495, 0.9402], ["Al", 0.0655, 0.453, 0.8145], ["Sc", 0.3418, 0.2484, 0.8305], ["O", 0.0182, 0.8315, 0.9087], ["O", 0.5215, 0.3366, 0.6952], ["Sc", 0.514, 0.1713, 0.6671], ["Sc", 0.4936, 0.966, 0.7216], ["Al", 0.6794, 0.5216, 0.8379], ["N", 0.5958, 0.6741, 0.7504], ["Al", 0.3875, 0.5819, 0.8201], ["O", 0.5139, 0.5141, 0.6429], ["O", 0.5306, 0.0232, 0.641], ["O", 0.1527, 0.6451, 0.6927], ["Sc", 0.1933, 0.9743, 0.6661], ["Al", 0.0038, 0.62, 0.8384], ["N", 0.6589, 0.9732, 0.7491], ["O", 0.5206, 0.3912, 0.8521], ["O", 0.3753, 0.5759, 0.8579], ["O", 0.1781, 0.0094, 0.7477], ["N", 0.013, 0.329, 0.9079], ["N", 0.4296, 0.8666, 0.8522], ["Sc", 0.1961, 0.3435, 0.7767], ["O", 0.5125, 0.5155, 0.9612], ["O", 0.7649, 0.9929, 0.8249], ["O", 0.6688, 0.6545, 0.9092], ["O", 0.3845, 0.4281, 0.8058], ["O", 0.0129, 0.9878, 0.6429], ["O", 0.3053, 0.4562, 0.9086], ["Sc", 0.7075, 0.8512, 0.7229], ["O", 0.6798, 0.341, 0.6428], ["Al", 0.0468, 0.9395, 0.7213], ["Al", 0.1684, 0.652, 0.6547], ["O", 0.3341, 0.1704, 0.959], ["O", 0.6789, 0.8158, 0.9603], ["Sc", 0.1547, 0.9433, 0.8723], ["Sc", 0.5298, 0.4257, 0.7791], ["N", 0.2377, 0.5518, 0.7974], ["O", 0.2811, 0.0409, 0.837], ["Sc", 0.9999, 0.1761, 0.9418], ["Sc", 0.2855, 0.6952, 0.8709], ["O", 0.5416, 0.7509, 0.8112], ["Al", 0.2789, 0.629, 0.7175], ["N", 0.9529, 0.9119, 0.8528], ["O", 0.0155, 0.0188, 0.9608], ["O", 0.1698, 0.3471, 0.9612], ["Sc", 0.5054, 0.1846, 0.9242], ["Sc", 0.6695, 0.495, 0.6667], ["Al", 0.3198, 0.8187, 0.9445], ["O", 0.8999, 0.5189, 0.9109], ["O", 0.0174, 0.5009, 0.6416], ["O", 0.0072, 0.5109, 0.96], ["O", 0.1385, 0.0889, 0.6967], ["Sc", 0.4981, 0.5147, 0.884], ["N", 0.3489, 0.7765, 0.7423], ["O", 0.3065, 0.0295, 0.9054], ["O", 0.6752, 0.8312, 0.6417], ["Sc", 0.8375, 0.8142, 0.6646], ["Sc", 0.5077, 0.7844, 0.7686], ["O", 0.8445, 0.4965, 0.6924], ["O", 0.6695, 0.4731, 0.745], ["Sc", 0.3407, 0.1685, 0.7245], ["O", 0.8715, 0.3102, 0.7336], ["O", 0.5027, 0.9945, 0.8032], ["O", 0.0331, 0.2132, 0.7499], ["Sc", 0.1278, 0.9638, 0.7899], ["O", 0.7146, 0.2519, 0.7757], ["Al", 0.5388, 0.1429, 0.7822], ["O", 0.8202, 0.6571, 0.6411], ["Sc", 0.6759, 0.011, 0.666], ["Sc", 0.1745, 0.5113, 0.9351], ["Al", 0.3343, 0.9169, 0.8265], ["O", 0.0272, 0.3126, 0.6879], ["O", 0.324, 0.6577, 0.642], ["O", 0.9983, 0.5642, 0.8028], ["O", 0.3316, 0.1355, 0.6418], ["O", 0.8388, 0.9797, 0.6874], ["O", 0.2406, 0.7073, 0.9135], ["Sc", 0.8414, 0.7412, 0.8822], ["Sc", 0.7811, 0.8136, 0.8226], ["O", 0.3169, 0.6727, 0.9618], ["Sc", 0.0017, 0.119, 0.8326], ["O", 0.154, 0.1538, 0.8028], ["O", 0.0188, 0.8134, 0.6921], ["O", 0.9972, 0.6689, 0.7439], ["O", 0.1698, 0.8328, 0.9589], ["Al", 0.1557, 0.3052, 0.892], ["O", 0.1512, 0.1723, 0.9151], ["O", 0.3783, 0.565, 0.6996], ["O", 0.1454, 0.7685, 0.8538], ["O", 0.9229, 0.8342, 0.7921], ["O", 0.7005, 0.5717, 0.8017], ["O", 0.8456, 0.1879, 0.9616], ["O", 0.3544, 0.0284, 0.694], ["O", 0.5477, 0.852, 0.6921], ["Sc", 0.5149, 0.5161, 0.7214], ["O", 0.8211, 0.6577, 0.96], ["O", 0.7004, 0.2467, 0.9051], ["O", 0.8607, 0.1707, 0.6431], ["O", 0.1679, 0.2492, 0.8571], ["O", 0.49, 0.1365, 0.7444], ["O", 0.6746, 0.6662, 0.8538], ["O", 0.0454, 0.4879, 0.8516], ["Al", 0.9966, 0.6484, 0.7065], ["Sc", 0.1672, 0.0116, 0.9357], ["Sc", 0.0084, 0.1367, 0.6725], ["Sc", 0.4951, 0.67, 0.6657], ["Al", 0.034, 0.3344, 0.7254], ["Sc", 0.8852, 0.3827, 0.8833], ["O", 0.6674, 0.6627, 0.6891], ["Al", 0.5768, 0.9166, 0.8279], ["Sc", 0.163, 0.6729, 0.7709], ["O", 0.8804, 0.8509, 0.7354], ["O", 0.174, 0.8075, 0.6414], ["Sc", 0.8591, 0.3354, 0.6711], ["O", 0.1638, 0.4903, 0.74], ["O", 0.2207, 0.8469, 0.7957], ["O", 0.8397, 0.5601, 0.8545], ["O", 0.4661, 0.2383, 0.7976], ["Al", 0.6684, 0.6654, 0.9471], ["Sc", 0.6966, 0.3133, 0.7295], ["N", 0.6737, 0.1696, 0.6904], ["Sc", 0.8288, 0.1642, 0.7669], ["Sc", 0.9855, 0.6741, 0.9377], ["O", 0.4763, 0.3441, 0.9105], ["O", 0.3661, 0.3474, 0.747], ["Sc", 0.8189, 0.3344, 0.9409]]}, "structure_after_r2scan": {"lattice_angstrom": [[9.567, 5.524, 0.0], [-9.567, 5.524, 0.0], [0.0, 0.0, 46.57]], "sites_fractional": [["Ga", 0.0004, 0.5, 0.6025], ["Ga", 0.1692, 0.8312, 0.6024], ["Ga", 0.0007, 0.9968, 0.6034], ["Ga", 0.1689, 0.3347, 0.595], ["Ga", 0.3343, 0.6682, 0.6025], ["Ga", 0.3363, 0.1642, 0.6035], ["Ga", 0.5043, 0.5009, 0.6042], ["Ga", 0.6683, 0.8316, 0.6025], ["Ga", 0.5025, 0.0015, 0.6031], ["Ga", 0.6696, 0.3336, 0.6033], ["Ga", 0.8336, 0.6649, 0.6026], ["Ga", 0.8354, 0.1653, 0.6037], ["N", 0.1677, 0.6647, 0.5882], ["N", 0.3346, 0.9981, 0.5885], ["N", 0.1681, 0.1655, 0.5894], ["N", 0.3373, 0.5017, 0.589], ["N", 0.5016, 0.8332, 0.5891], ["N", 0.5011, 0.3328, 0.5896], ["N", 0.6677, 0.666, 0.5883], ["N", 0.8364, 1.0, 0.5892], ["N", 0.6718, 0.1687, 0.5889], ["N", 0.8349, 0.4995, 0.5887], ["N", 0.0023, 0.8325, 0.5891], ["N", 0.0003, 0.3326, 0.5885], ["Ga", 0.1668, 0.6667, 0.5467], ["Ga", 0.3338, 0.9994, 0.547], ["Ga", 0.1669, 0.1643, 0.5464], ["Ga", 0.3364, 0.5026, 0.5463], ["Ga", 0.5006, 0.8341, 0.5472], ["Ga", 0.5005, 0.3335, 0.5475], ["Ga", 0.667, 0.6668, 0.5469], ["Ga", 0.8335, 0.9999, 0.5472], ["Ga", 0.6672, 0.1671, 0.5472], ["Ga", 0.833, 0.5, 0.547], ["Ga", 0.0001, 0.8327, 0.5471], ["Ga", 0.9977, 0.3331, 0.5461], ["N", 0.0, 0.5, 0.533], ["N", 0.1667, 0.8333, 0.533], ["N", 0.0, 0.0, 0.533], ["N", 0.1667, 0.3333, 0.533], ["N", 0.3333, 0.6667, 0.533], ["N", 0.3333, 0.1667, 0.533], ["N", 0.5, 0.5, 0.533], ["N", 0.6667, 0.8333, 0.533], ["N", 0.5, 0.0, 0.533], ["N", 0.6667, 0.3333, 0.533], ["N", 0.8333, 0.6667, 0.533], ["N", 0.8333, 0.1667, 0.533], ["Ga", 0.0, 0.5, 0.4909], ["Ga", 0.1667, 0.8333, 0.4909], ["Ga", 0.0, 0.0, 0.4909], ["Ga", 0.1667, 0.3333, 0.4909], ["Ga", 0.3333, 0.6667, 0.4909], ["Ga", 0.3333, 0.1667, 0.4909], ["Ga", 0.5, 0.5, 0.4909], ["Ga", 0.6667, 0.8333, 0.4909], ["Ga", 0.5, 0.0, 0.4909], ["Ga", 0.6667, 0.3333, 0.4909], ["Ga", 0.8333, 0.6667, 0.4909], ["Ga", 0.8333, 0.1667, 0.4909], ["N", 0.1667, 0.6667, 0.4772], ["N", 0.3333, 1.0, 0.4772], ["N", 0.1667, 0.1667, 0.4772], ["N", 0.3333, 0.5, 0.4772], ["N", 0.5, 0.8333, 0.4772], ["N", 0.5, 0.3333, 0.4772], ["N", 0.6667, 0.6667, 0.4772], ["N", 0.8333, 1.0, 0.4772], ["N", 0.6667, 0.1667, 0.4772], ["N", 0.8333, 0.5, 0.4772], ["N", 0.0, 0.8333, 0.4772], ["N", 1.0, 0.3333, 0.4772], ["Ga", 0.1667, 0.6667, 0.4352], ["Ga", 0.3333, 1.0, 0.4352], ["Ga", 0.1667, 0.1667, 0.4352], ["Ga", 0.3333, 0.5, 0.4352], ["Ga", 0.5, 0.8333, 0.4352], ["Ga", 0.5, 0.3333, 0.4352], ["Ga", 0.6667, 0.6667, 0.4352], ["Ga", 0.8333, 1.0, 0.4352], ["Ga", 0.6667, 0.1667, 0.4352], ["Ga", 0.8333, 0.5, 0.4352], ["Ga", 0.0, 0.8333, 0.4352], ["Ga", 1.0, 0.3333, 0.4352], ["N", 0.0, 0.5, 0.4214], ["N", 0.1667, 0.8333, 0.4214], ["N", 0.0, 0.0, 0.4214], ["N", 0.1667, 0.3333, 0.4214], ["N", 0.3333, 0.6667, 0.4214], ["N", 0.3333, 0.1667, 0.4214], ["N", 0.5, 0.5, 0.4214], ["N", 0.6667, 0.8333, 0.4214], ["N", 0.5, 0.0, 0.4214], ["N", 0.6667, 0.3333, 0.4214], ["N", 0.8333, 0.6667, 0.4214], ["N", 0.8333, 0.1667, 0.4214], ["Ga", 0.0, 0.5, 0.3794], ["Ga", 0.1667, 0.8333, 0.3794], ["Ga", 0.0, 0.0, 0.3794], ["Ga", 0.1667, 0.3333, 0.3794], ["Ga", 0.3333, 0.6667, 0.3794], ["Ga", 0.3333, 0.1667, 0.3794], ["Ga", 0.5, 0.5, 0.3794], ["Ga", 0.6667, 0.8333, 0.3794], ["Ga", 0.5, 0.0, 0.3794], ["Ga", 0.6667, 0.3333, 0.3794], ["Ga", 0.8333, 0.6667, 0.3794], ["Ga", 0.8333, 0.1667, 0.3794], ["N", 0.1667, 0.6667, 0.3657], ["N", 0.3333, 1.0, 0.3657], ["N", 0.1667, 0.1667, 0.3657], ["N", 0.3333, 0.5, 0.3657], ["N", 0.5, 0.8333, 0.3657], ["N", 0.5, 0.3333, 0.3657], ["N", 0.6667, 0.6667, 0.3657], ["N", 0.8333, 1.0, 0.3657], ["N", 0.6667, 0.1667, 0.3657], ["N", 0.8333, 0.5, 0.3657], ["N", 0.0, 0.8333, 0.3657], ["N", 1.0, 0.3333, 0.3657], ["H", 0.3333, 1.0, 0.3438], ["H", 0.1667, 0.1667, 0.3438], ["H", 0.3333, 0.5, 0.3438], ["H", 0.5, 0.8333, 0.3438], ["H", 0.6667, 0.6667, 0.3438], ["H", 0.6667, 0.1667, 0.3438], ["H", 0.8333, 0.5, 0.3438], ["H", 0.0, 0.8333, 0.3438], ["H", 1.0, 0.3333, 0.3438], ["Ga", 0.0003, 0.502, 0.0004], ["Ga", 0.1649, 0.8342, 0.0005], ["Ga", 0.9969, 0.0008, 0.0002], ["Ga", 0.165, 0.3358, 0.0016], ["Ga", 0.3334, 0.6684, 0.0009], ["Ga", 0.3317, 0.1672, 0.9995], ["Ga", 0.501, 0.5039, 0.0013], ["Ga", 0.6666, 0.8343, 0.9986], ["Ga", 0.4956, 0.9983, 0.9958], ["Ga", 0.6586, 0.329, 0.9987], ["Ga", 0.8293, 0.6649, 0.0003], ["Ga", 0.8294, 0.1673, 0.0011], ["N", 0.1648, 0.6686, 0.0143], ["N", 0.3321, 0.0009, 0.0129], ["N", 0.1662, 0.1683, 0.0139], ["N", 0.3328, 0.5018, 0.0142], ["N", 0.5004, 0.8367, 0.0128], ["N", 0.497, 0.3337, 0.0136], ["N", 0.667, 0.6679, 0.0147], ["N", 0.8316, 0.0014, 0.0138], ["N", 0.6593, 0.1626, 0.0129], ["N", 0.8291, 0.4966, 0.0129], ["N", 0.9976, 0.8329, 0.0132], ["N", 0.9984, 0.3354, 0.0144], ["Ga", 0.1663, 0.6669, 0.0559], ["Ga", 0.3342, 0.0004, 0.055], ["Ga", 0.167, 0.1668, 0.0557], ["Ga", 0.3335, 0.5005, 0.056], ["Ga", 0.5009, 0.835, 0.0548], ["Ga", 0.4998, 0.3332, 0.0555], ["Ga", 0.667, 0.6674, 0.0559], ["Ga", 0.8328, 0.9998, 0.0555], ["Ga", 0.6646, 0.1653, 0.055], ["Ga", 0.8324, 0.4992, 0.0552], ["Ga", 0.9997, 0.8332, 0.0555], ["Ga", 0.9997, 0.3337, 0.056], ["N", 0.0, 0.5, 0.0695], ["N", 0.1667, 0.8333, 0.0695], ["N", 0.0, 0.0, 0.0695], ["N", 0.1667, 0.3333, 0.0695], ["N", 0.3333, 0.6667, 0.0695], ["N", 0.3333, 0.1667, 0.0695], ["N", 0.5, 0.5, 0.0695], ["N", 0.6667, 0.8333, 0.0695], ["N", 0.5, 0.0, 0.0695], ["N", 0.6667, 0.3333, 0.0695], ["N", 0.8333, 0.6667, 0.0695], ["N", 0.8333, 0.1667, 0.0695], ["Ga", 0.0, 0.5, 0.1115], ["Ga", 0.1667, 0.8333, 0.1115], ["Ga", 0.0, 0.0, 0.1115], ["Ga", 0.1667, 0.3333, 0.1115], ["Ga", 0.3333, 0.6667, 0.1115], ["Ga", 0.3333, 0.1667, 0.1115], ["Ga", 0.5, 0.5, 0.1115], ["Ga", 0.6667, 0.8333, 0.1115], ["Ga", 0.5, 0.0, 0.1115], ["Ga", 0.6667, 0.3333, 0.1115], ["Ga", 0.8333, 0.6667, 0.1115], ["Ga", 0.8333, 0.1667, 0.1115], ["N", 0.1667, 0.6667, 0.1253], ["N", 0.3333, 1.0, 0.1253], ["N", 0.1667, 0.1667, 0.1253], ["N", 0.3333, 0.5, 0.1253], ["N", 0.5, 0.8333, 0.1253], ["N", 0.5, 0.3333, 0.1253], ["N", 0.6667, 0.6667, 0.1253], ["N", 0.8333, 1.0, 0.1253], ["N", 0.6667, 0.1667, 0.1253], ["N", 0.8333, 0.5, 0.1253], ["N", 0.0, 0.8333, 0.1253], ["N", 1.0, 0.3333, 0.1253], ["Ga", 0.1667, 0.6667, 0.1673], ["Ga", 0.3333, 1.0, 0.1673], ["Ga", 0.1667, 0.1667, 0.1673], ["Ga", 0.3333, 0.5, 0.1673], ["Ga", 0.5, 0.8333, 0.1673], ["Ga", 0.5, 0.3333, 0.1673], ["Ga", 0.6667, 0.6667, 0.1673], ["Ga", 0.8333, 1.0, 0.1673], ["Ga", 0.6667, 0.1667, 0.1673], ["Ga", 0.8333, 0.5, 0.1673], ["Ga", 0.0, 0.8333, 0.1673], ["Ga", 1.0, 0.3333, 0.1673], ["N", 0.0, 0.5, 0.1811], ["N", 0.1667, 0.8333, 0.1811], ["N", 0.0, 0.0, 0.1811], ["N", 0.1667, 0.3333, 0.1811], ["N", 0.3333, 0.6667, 0.1811], ["N", 0.3333, 0.1667, 0.1811], ["N", 0.5, 0.5, 0.1811], ["N", 0.6667, 0.8333, 0.1811], ["N", 0.5, 0.0, 0.1811], ["N", 0.6667, 0.3333, 0.1811], ["N", 0.8333, 0.6667, 0.1811], ["N", 0.8333, 0.1667, 0.1811], ["Ga", 0.0, 0.5, 0.2231], ["Ga", 0.1667, 0.8333, 0.2231], ["Ga", 0.0, 0.0, 0.2231], ["Ga", 0.1667, 0.3333, 0.2231], ["Ga", 0.3333, 0.6667, 0.2231], ["Ga", 0.3333, 0.1667, 0.2231], ["Ga", 0.5, 0.5, 0.2231], ["Ga", 0.6667, 0.8333, 0.2231], ["Ga", 0.5, 0.0, 0.2231], ["Ga", 0.6667, 0.3333, 0.2231], ["Ga", 0.8333, 0.6667, 0.2231], ["Ga", 0.8333, 0.1667, 0.2231], ["N", 0.1667, 0.6667, 0.2368], ["N", 0.3333, 1.0, 0.2368], ["N", 0.1667, 0.1667, 0.2368], ["N", 0.3333, 0.5, 0.2368], ["N", 0.5, 0.8333, 0.2368], ["N", 0.5, 0.3333, 0.2368], ["N", 0.6667, 0.6667, 0.2368], ["N", 0.8333, 1.0, 0.2368], ["N", 0.6667, 0.1667, 0.2368], ["N", 0.8333, 0.5, 0.2368], ["N", 0.0, 0.8333, 0.2368], ["N", 1.0, 0.3333, 0.2368], ["H", 0.3333, 1.0, 0.2587], ["H", 0.1667, 0.1667, 0.2587], ["H", 0.3333, 0.5, 0.2587], ["H", 0.5, 0.8333, 0.2587], ["H", 0.6667, 0.6667, 0.2587], ["H", 0.6667, 0.1667, 0.2587], ["H", 0.8333, 0.5, 0.2587], ["H", 0.0, 0.8333, 0.2587], ["H", 1.0, 0.3333, 0.2587], ["O", 0.6435, 0.3025, 0.9593], ["O", 0.9839, 0.2847, 0.8059], ["O", 0.4569, 0.978, 0.956], ["Sc", 0.8083, 0.6834, 0.7618], ["Sc", 0.3504, 0.3505, 0.9399], ["Al", 0.0577, 0.4626, 0.8145], ["Sc", 0.3349, 0.2571, 0.83], ["O", 0.0121, 0.8353, 0.9084], ["O", 0.5189, 0.3418, 0.6955], ["Sc", 0.5096, 0.1752, 0.6677], ["Sc", 0.4844, 0.9686, 0.722], ["Al", 0.6734, 0.5341, 0.8379], ["N", 0.59, 0.679, 0.7507], ["Al", 0.3793, 0.5894, 0.8202], ["O", 0.5102, 0.5178, 0.6432], ["O", 0.5258, 0.0256, 0.6415], ["O", 0.1448, 0.6453, 0.6933], ["Sc", 0.1882, 0.9771, 0.6665], ["Al", 0.9958, 0.6294, 0.839], ["N", 0.648, 0.9765, 0.7501], ["O", 0.5145, 0.4026, 0.8518], ["O", 0.3662, 0.5813, 0.858], ["O", 0.1709, 0.014, 0.7479], ["N", 0.0077, 0.3278, 0.9081], ["N", 0.4213, 0.8722, 0.8518], ["Sc", 0.1912, 0.3546, 0.7758], ["O", 0.5101, 0.5149, 0.9615], ["O", 0.7571, 0.0038, 0.824], ["O", 0.6633, 0.6578, 0.9093], ["O", 0.3766, 0.4369, 0.8054], ["O", 0.0092, 0.9913, 0.6434], ["O", 0.3003, 0.4576, 0.9089], ["Sc", 0.7006, 0.8579, 0.7234], ["O", 0.6766, 0.3448, 0.6431], ["Al", 0.0403, 0.9439, 0.7215], ["Al", 0.1641, 0.6539, 0.6554], ["O", 0.3308, 0.1723, 0.9592], ["O", 0.6754, 0.8142, 0.9607], ["Sc", 0.1475, 0.953, 0.872], ["Sc", 0.5232, 0.4336, 0.7792], ["N", 0.2304, 0.5616, 0.7975], ["O", 0.2746, 0.0495, 0.8372], ["Sc", 0.995, 0.175, 0.9414], ["Sc", 0.2767, 0.7014, 0.8703], ["O", 0.5349, 0.7578, 0.8114], ["Al", 0.2704, 0.6288, 0.7181], ["N", 0.9455, 0.9243, 0.8531], ["O", 0.0135, 0.0213, 0.9612], ["O", 0.1659, 0.3471, 0.9612], ["Sc", 0.5025, 0.1888, 0.9231], ["Sc", 0.6652, 0.4985, 0.6673], ["Al", 0.3146, 0.8179, 0.9446], ["O", 0.8978, 0.5162, 0.9108], ["O", 0.0147, 0.5033, 0.6418], ["O", 0.0029, 0.5111, 0.96], ["O", 0.1326, 0.0927, 0.697], ["Sc", 0.4924, 0.5221, 0.8838], ["N", 0.3394, 0.779, 0.7425], ["O", 0.303, 0.0332, 0.9056], ["O", 0.6721, 0.8354, 0.6422], ["Sc", 0.833, 0.8177, 0.6657], ["Sc", 0.4979, 0.7858, 0.7687], ["O", 0.8386, 0.5007, 0.6929], ["O", 0.6621, 0.4787, 0.7454], ["Sc", 0.3328, 0.1727, 0.725], ["O", 0.8664, 0.3178, 0.7349], ["O", 0.4926, 0.0028, 0.8035], ["O", 0.0218, 0.2133, 0.751], ["Sc", 0.1195, 0.9719, 0.7902], ["O", 0.7061, 0.2576, 0.7763], ["Al", 0.5302, 0.1498, 0.7821], ["O", 0.8176, 0.6621, 0.6417], ["Sc", 0.6724, 0.0159, 0.6665], ["Sc", 0.1699, 0.5119, 0.9348], ["Al", 0.3273, 0.9255, 0.8266], ["O", 0.0185, 0.3135, 0.6888], ["O", 0.3201, 0.6608, 0.6424], ["O", 0.99, 0.5736, 0.8034], ["O", 0.3273, 0.1385, 0.6421], ["O", 0.8349, 0.9848, 0.6878], ["O", 0.2335, 0.7079, 0.9137], ["Sc", 0.8346, 0.7532, 0.8816], ["Sc", 0.7729, 0.8239, 0.8221], ["O", 0.3107, 0.6715, 0.9621], ["Sc", 0.9968, 0.1291, 0.8321], ["O", 0.1477, 0.1624, 0.8029], ["O", 0.0138, 0.8176, 0.6925], ["O", 0.9907, 0.6742, 0.7441], ["O", 0.1652, 0.8328, 0.959], ["Al", 0.1523, 0.3071, 0.8919], ["O", 0.1487, 0.1744, 0.915], ["O", 0.3733, 0.5704, 0.6998], ["O", 0.1375, 0.7778, 0.8543], ["O", 0.9148, 0.8429, 0.792], ["O", 0.6932, 0.581, 0.8018], ["O", 0.8449, 0.1905, 0.9618], ["O", 0.3492, 0.033, 0.6943], ["O", 0.5446, 0.8571, 0.6926], ["Sc", 0.5101, 0.5199, 0.7214], ["O", 0.8184, 0.6576, 0.9599], ["O", 0.6975, 0.248, 0.9047], ["O", 0.8575, 0.1741, 0.6433], ["O", 0.1641, 0.2535, 0.8572], ["O", 0.483, 0.1415, 0.7445], ["O", 0.667, 0.6778, 0.8538], ["O", 0.0393, 0.4979, 0.8519], ["Al", 0.9909, 0.6525, 0.7068], ["Sc", 0.1638, 0.0128, 0.9357], ["Sc", 0.0038, 0.141, 0.6725], ["Sc", 0.4913, 0.675, 0.6663], ["Al", 0.0245, 0.3336, 0.7262], ["Sc", 0.882, 0.3819, 0.8829], ["O", 0.6618, 0.6659, 0.6894], ["Al", 0.5685, 0.9245, 0.8273], ["Sc", 0.1546, 0.683, 0.7715], ["O", 0.8737, 0.8548, 0.7351], ["O", 0.1699, 0.8093, 0.642], ["Sc", 0.8547, 0.34, 0.6715], ["O", 0.1607, 0.4866, 0.7405], ["O", 0.2115, 0.8542, 0.7963], ["O", 0.8334, 0.5756, 0.8551], ["O", 0.4584, 0.246, 0.7973], ["Al", 0.6651, 0.6646, 0.947], ["Sc", 0.6913, 0.3196, 0.7302], ["N", 0.6702, 0.1749, 0.6908], ["Sc", 0.8206, 0.1698, 0.7686], ["Sc", 0.9825, 0.6758, 0.9365], ["O", 0.4735, 0.3475, 0.9105], ["O", 0.3594, 0.3526, 0.747], ["Sc", 0.8164, 0.3355, 0.9403]]}, "definitions": "The barrier for holes is the channel's valence edge less the insulator's, and that for electrons is the insulator's conduction edge less the channel's. By our own rule, the glass's valence edge passes over one filled level for every 20 anions, which in oxides usually puts it 0.2 to 0.7 eV under the highest, and with nitrogen can put it further. Its conduction edge passes over up to as many empty levels that are spread over fewer than ten atoms.", "run_times": ["r²SCAN and HSE06 on the channel's crystal (4 atoms): 11 s on 16 vCPUs (Intel Xeon).", "melt, quench and vibrations of the glass with PET-MAD, 6 runs (114 atoms): 1,691 to 1,789 s each on 4 vCPUs (AMD EPYC).", "r²SCAN relaxation of the glass in the DFT code, 6 runs (114 atoms): 129 to 417 s each on 16 vCPUs (AMD EPYC, Intel Xeon).", "levels of the glass in the DFT code, once with HSE06 and twice with dielectric-dependent PBE0, 6 runs (114 atoms): 328 to 854 s each on 16 vCPUs (Intel Xeon).", "melt and quench of the insulator on the channel with PET-MAD, 10 runs (298 atoms): 1,222 to 1,636 s each on 16 vCPUs (AMD EPYC).", "r²SCAN relaxation of the stack in the DFT code, 10 runs (388 atoms): 391 to 785 s each on 16 vCPUs (AMD EPYC, Intel Xeon)."]}